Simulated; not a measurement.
{"material": "amorphous B₆₇H₂₄N₉ at 1.426 g/cm³", "family": "covalent amorphous films", "design": {"base": "B", "second": "N", "second_percent": 9, "third": "H", "third_percent": 24, "fourth": null, "fourth_percent": 0, "packing": 61}, "nominal_atomic_percent": {"B": 67.0, "H": 24.0, "N": 9.0}, "method": "Learned potentials (NEPs) cooled 6 melts of about 121 atoms (starting temperature 2300 to 2800 K) at 5 to 22 K/ps, at the design's density. Of several coolings of each, the amorphous one of lowest energy was annealed by the learned potential PET-MAD. The amorphous ones were 6 from NEP89. r²SCAN+rVV10 then relaxed each glass's atoms at 0 K. Springs hindered gas molecules from forming while it was hot, and where there is Si they also hinder any O from bonding to C or H. The density is an input. So fast a quench leaves far more dangling bonds than a real film has, and the composition may really crystallise or unmix. VASP then calculated the cells in r²SCAN+rVV10 at one k-point, without spin. A cell counts as relaxed if no force is over 0.15 eV/Å. A learned potential proposes how the ions follow a strain or a field, and directions in which it slides are pinned. That can leave one cell's modulus a fifth too high. The moduli are Voigt's averages, an upper bound. Neighbours are counted within 0.4 Å of the sum of their covalent radii but not across four-membered rings, and their means are over the atoms other than hydrogen. The mean bond length averages each kind of bond's median, and leaves out bonds to hydrogen. The formation energy is from the elements' crystals and molecules, whose runs had their own cutoff and k-meshes, with no correction. The electrons' responses are plain r²SCAN's. The spectrum is of independent electrons on a finer mesh, with the empty bands raised by HSE06's shift. The index is at 633 nm, from ε∞ in a finite field, with that spectrum's dispersion. A defect's absorption can pull a cell's index below √ε∞.", "check_against_measurements": {"summary": "Against measurements on deposited films, at their measured densities, this method's mean error, and its root-mean-square error in a change, were: Young's modulus 15% high and 31% (9 cases, and 4 with no value); index 31% high and 76% (10 cases, and 7 with no value); dielectric constant κ 4% low and 23% (13 cases, and 1 with no value). Over amorphous materials of all sorts, they were 1% high and 2% for 50 bond lengths, and 1% high and 13% for 53 coordination numbers. The index did no better than predicting no change. No formation energy or thermal conductivity was compared.", "properties": {"Young's modulus": {"bar": "missed, with an error in a change of 31%, against a bar of 22% and 143% for predicting no change", "least_change_taken_as_resolved": "37%"}, "dielectric constant κ": {"bar": "missed, with an error in a change of 23%, against a bar of 15% and 40% for predicting no change", "least_change_taken_as_resolved": "27%"}, "mean bond length": {"bar": "missed, with an error in a change of 2.7% among films, against a bar of 2% and 22% for predicting no change", "least_change_taken_as_resolved": "4%"}, "mean coordination number": {"bar": "missed, with an error in a change of 13% (15% among films), against a bar of 10% and 69% for predicting no change", "least_change_taken_as_resolved": "17%"}}, "failed": {"refractive index": "an error in a change of 76%, against a bar of 3.5% and 18% for predicting no change"}}, "density_g_per_cm3": {"mean": 1.426, "standard_error": 0.0, "cells": 5}, "youngs_modulus_gpa": {"mean": 81.194, "standard_error": 4.318, "cells": 5}, "refractive_index": {"mean": 2.246, "standard_error": 0.059, "cells": 2}, "static_dielectric_constant": {"mean": 5.272, "standard_error": 0.435, "cells": 2}, "mean_coordination": {"mean": 5.275, "standard_error": 0.045, "cells": 5}, "mean_bond_length_angstrom": {"mean": 1.745, "standard_error": 0.003, "cells": 5}, "formation_energy_ev_per_atom": {"mean": -0.09, "standard_error": 0.014, "cells": 5}, "pressure_gpa": {"mean": -1.278, "standard_error": 0.147, "cells": 5}, "reuss_lower_bound_on_youngs_modulus_gpa": 62.984, "neighbours": {"B": {"B": {"number": 4.862, "median_distance_angstrom": 1.788}, "H": {"number": 0.345, "median_distance_angstrom": 1.19}, "N": {"number": 0.374, "median_distance_angstrom": 1.46}}, "H": {"B": {"number": 0.966, "median_distance_angstrom": 1.19}, "N": {"number": 0.097, "median_distance_angstrom": 1.017}}, "N": {"B": {"number": 2.764, "median_distance_angstrom": 1.46}, "H": {"number": 0.255, "median_distance_angstrom": 1.017}}}, "notes_on_the_results": {"remarks": ["Cell 3 gave no response to a field. Its ε∞ was very uneven or far too large, as a level in the gap can make it, and is left out.", "Cell 4 gave no response to a field. Its ε∞ was very uneven or far too large, as a level in the gap can make it, and is left out.", "Cell 6 gave no relaxation. The relaxation stalled.", "HSE06's highest filled and lowest empty levels at Γ, which may be a defect's, lie 1.51, 1.46, 1.17, 0.52 eV apart in the cells. It puts the six levels on each side of the gap 0.62 eV further apart, on average, than r²SCAN does.", "The cells' own indices are 2.305, 2.186.", "These cells' mean spectrum absorbs at the index's wavelength (α is about 40,000 cm⁻¹), so that figure is the real part."]}, "run_times": ["melt and quenches on learned NEPs in LAMMPS, and an anneal on PET-MAD-S 1.6, 6 runs (118 to 122 atoms): 3,888 to 6,669 s each on 4 vCPUs (AMD EPYC, Intel Xeon).", "r²SCAN+rVV10 relaxation in VASP, 6 runs (118 to 122 atoms): 684 to 2,863 s each on 16 vCPUs (AMD EPYC).", "r²SCAN response to a field in VASP, 4 runs (120 to 122 atoms): 711 to 1,142 s each on 16 vCPUs (AMD EPYC, Intel Xeon).", "r²SCAN+rVV10 force constants in VASP, 3 runs (120 to 122 atoms): 624 to 911 s each on 16 vCPUs (AMD EPYC, Intel Xeon).", "r²SCAN+rVV10 elastic constants in VASP, 5 runs (120 to 122 atoms): 975 to 2,120 s each on 16 vCPUs (AMD EPYC).", "HSE06 levels in VASP, 4 runs (120 to 122 atoms): 76 to 122 s each on 16 vCPUs (AMD EPYC, Intel Xeon).", "r²SCAN optical spectrum in VASP, 4 runs (120 to 122 atoms): 323 to 928 s each on 16 vCPUs (AMD EPYC, Intel Xeon).", "r²SCAN response to a field in VASP (again, by damped steps, as the Born charges had missed their sum rule), 3 runs (120 to 122 atoms): 1,479 to 9,921 s each on 16 vCPUs (AMD EPYC, Intel Xeon).", "r²SCAN+rVV10 force constants in VASP, with no result: 351 s on 16 vCPUs (AMD EPYC)."]}